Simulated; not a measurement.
{"material": "amorphous SiO₂/largely crystalline HfO₂ with an oxide layer of C, at 3.6×10¹⁴ cations/cm²", "family": "thinner and thicker dipole layers between amorphous silica and largely crystalline hafnia", "design": {"dopant": "C", "codopant": null, "share": 50, "cations": 4}, "added_cations_1e14_per_cm2": {"C": 3.63}, "method": "Learned potentials made this structure. NEP89 quenched the two films, and PET-MAD relaxed them, and then, with every mass set to 25 u, melted the middle of the stack at 5000 K, held it at 3200 K for 4.5 ps, cooled it to 1400 K in 9 ps and then to 100 K, and relaxed it. r²SCAN at 500 eV (PAW, Γ point, dipole correction) then relaxed it for up to 12 steps, towards 0.12 eV/Å. Atoms tagged 0 stayed where the potentials put them, and those tagged 2 moved as one body. The undoped stacks' and crystalline oxides' values were calculated beforehand in the DFT code, with the same PAW files. A threshold shift is the vacuum step of a blank, which is the same stack with a layer of HfO₂, less this stack's. In trials with C alone, at eight cations a cell, no chain of bonds joined the silica to the hafnia in 12 of 16 cells. The shift of such a cell is that of two separate faces with the oxide between them, and not of a bonded gate stack. About half of the carbon was free CO₂. The blank's layer has as many cations as this one. What HSE06 adds to the blank is taken from a blank with eight. No cell was tested for whether bonds still join the silica to the hafnia.", "check_against_measurements": "At this dose the method failed its check. With La, Al and Y, mean shifts from the blank were 0.165 V off, where predicting no shift gives 0.166, though the three came out in the measured order. From the stack with no layer, which wasn't the check's zero, they were 0.05 V off. The measured values were interpolated or scaled from other doses, and the other elements and quantities are unchecked at this one. No measured shift was compared for C.", "limits": "There is no silicon channel, gate metal or fixed charge, and the layer was put at the interface by hand. The potentials have no explicit long-range electrostatics. PET-MAD's energies favour large dipoles more than r²SCAN's do, so it probably exaggerates differences between layers. The slab's free faces can set its gap. The melt's height is fixed by an assumed volume for each oxide, which the added thickness mostly repeats.", "note": "This is one small glass. Its step scatters from glass to glass by 0.6 to 1.2 V, depending on the layer, so only the mean of many is a prediction. A state's shares are as the DFT code divides it among the atoms, and another division would give other shares.", "zero_of_the_shifts": "The blank only adds HfO₂ to HfO₂, which should shift nothing, yet its vacuum step lies 0.21 ± 0.05 V from that of the stack with no layer, for an unknown cause. So the zero of these shifts is unsure by about that much, and those from the blank were mostly more negative than the measured ones.", "r2SCAN": {"vacuum_step_hafnia_less_silica_eV": -1.376, "slab_gap_eV": 4.3, "highest_filled_state_shares": {"Si": 0.0, "O": 0.95, "Hf": 0.05, "C": 0.0}, "lowest_empty_state_shares": {"Si": 0.0, "O": 0.39, "Hf": 0.61, "C": 0.0}, "threshold_shift_V": -1.031, "largest_force_left_eV_per_angstrom": 0.844, "dopants": {"C": {"effective_coordination_number": 2.71, "oxygen_bond_angstrom": 1.252, "share_of_its_oxygens_on_Si": 0.09, "share_of_its_oxygens_on_Hf": 0.73}}, "Si_O_Si_bridges": 42, "oxygens_on_one_Si": 12, "O_O_bonds": 0}, "structure_from_the_learned_potentials": {"cell_angstrom": [10.5, 10.5, 28.0], "elements": "Si O O O O O Si O O O O O Si Si O Si O O O Si O O O Si O Si Si Si O O Si Si O Si Si Si O O O Si Si O Si O O Si O O O O O Si O Si O O O O Si O Si O Si O O O O O O O O O O O O O O O Hf Hf O O O O O Hf Hf Hf Hf O O O O O O O Hf O Hf Hf O Hf O Hf Hf O O O O O Hf O O O O O O Hf O O O Hf O O Hf Hf O Hf O O Hf O Hf Hf O Hf O O O O O O Hf Hf O O O C O C C O O O O C", "tags": "110111110011111110000100100001110110001000001000001010101010001011100111111222121221212111212211212222212221112112122112121111122212212211122211111111111111", "positions_angstrom": [[9.153, 2.803, 11.08], [1.991, 7.767, 17.53], [5.498, 1.942, 7.592], [9.501, 4.434, 11.173], [9.193, 2.646, 15.818], [3.685, 7.689, 9.795], [2.513, 6.726, 9.249], [3.509, 6.303, 15.334], [8.62, 5.064, 6.493], [3.021, 6.167, 7.799], [2.73, 1.031, 12.071], [0.046, 9.458, 11.718], [4.928, 8.524, 10.328], [5.39, 2.335, 13.402], [2.037, 5.824, 13.123], [1.999, 6.249, 14.675], [4.413, 5.279, 12.08], [2.45, 4.68, 5.59], [6.457, 4.384, 7.821], [3.416, 8.642, 6.054], [3.221, 0.674, 7.232], [8.185, 5.686, 9.109], [1.993, 8.897, 6.849], [6.089, 3.212, 6.77], [1.394, 5.176, 15.774], [8.752, 9.887, 7.115], [2.376, 6.126, 6.284], [6.188, 8.374, 7.604], [5.011, 3.895, 5.767], [3.787, 1.729, 9.704], [2.811, 5.124, 11.883], [4.043, 0.974, 11.101], [9.232, 0.253, 5.815], [8.033, 4.79, 10.461], [2.307, 9.068, 18.534], [0.744, 7.982, 7.376], [3.233, 3.182, 7.585], [9.786, 8.64, 7.287], [1.121, 7.512, 8.907], [7.53, 5.58, 7.608], [8.826, 3.444, 6.394], [0.48, 1.343, 7.432], [0.002, 1.269, 5.873], [3.533, 9.895, 5.023], [2.305, 5.666, 10.441], [3.462, 3.5, 5.986], [7.404, 2.807, 5.922], [4.726, 8.61, 6.987], [8.807, 0.345, 8.434], [3.287, 2.171, 5.079], [6.23, 6.161, 13.899], [3.953, 1.818, 8.134], [1.216, 2.341, 13.917], [2.821, 0.724, 5.626], [2.403, 3.564, 11.894], [9.991, 2.781, 5.466], [5.253, 1.644, 11.926], [9.069, 2.975, 7.936], [5.943, 5.194, 12.652], [6.768, 6.92, 7.186], [9.789, 1.638, 8.493], [0.836, 6.633, 6.446], [2.506, 2.379, 12.981], [7.237, 9.408, 6.941], [4.4, 9.972, 10.718], [10.112, 1.959, 10.049], [7.692, 3.158, 10.372], [3.229, 7.18, 5.372], [1.272, 0.677, 5.112], [6.958, 5.509, 11.425], [6.209, 3.694, 13.225], [6.098, 8.533, 9.218], [1.198, 8.79, 19.64], [10.369, 10.407, 14.87], [6.518, 3.482, 17.174], [10.12, 5.353, 22.928], [2.063, 5.359, 22.967], [7.631, 3.611, 21.159], [3.012, 1.776, 17.391], [0.915, 0.103, 22.548], [2.004, 10.368, 17.607], [10.157, 3.603, 20.97], [2.064, 8.852, 22.967], [6.009, 1.346, 14.501], [4.865, 5.365, 22.909], [7.925, 2.223, 17.473], [3.495, 8.858, 21.432], [0.148, 7.294, 18.824], [1.264, 9.383, 15.753], [5.95, 8.858, 15.975], [4.866, 1.864, 22.91], [0.98, 5.459, 18.325], [10.157, 7.105, 20.971], [4.906, 7.11, 20.95], [4.74, 0.586, 17.026], [3.767, 1.796, 19.217], [8.748, 5.361, 21.455], [8.838, 6.38, 18.288], [8.748, 1.861, 21.454], [0.915, 7.106, 22.549], [7.633, 7.113, 21.159], [6.156, 0.113, 22.542], [4.865, 8.862, 22.906], [10.48, 4.06, 17.055], [0.917, 3.604, 22.549], [2.377, 0.105, 21.149], [4.905, 3.608, 20.954], [9.045, 8.873, 19.218], [6.37, 9.523, 13.103], [1.267, 7.68, 14.794], [6.158, 3.612, 22.542], [10.072, 8.859, 17.327], [3.819, 5.412, 19.285], [7.305, 5.362, 22.972], [1.258, 2.577, 17.06], [2.38, 3.608, 21.152], [10.12, 8.861, 22.927], [9.934, 1.685, 14.255], [6.501, 5.209, 19.297], [2.067, 1.854, 22.967], [6.546, 1.734, 19.021], [6.158, 7.112, 22.539], [4.626, 8.376, 13.787], [5.5, 7.932, 11.76], [5.697, 6.953, 19.031], [5.479, 7.032, 15.491], [3.771, 3.723, 17.315], [3.496, 1.857, 21.435], [7.308, 1.864, 22.977], [7.629, 0.114, 21.16], [5.344, 3.663, 18.794], [7.305, 8.864, 22.973], [3.496, 5.36, 21.434], [5.424, 0.036, 18.928], [2.377, 7.108, 21.148], [8.747, 8.863, 21.453], [6.377, 8.851, 18.995], [4.657, 6.746, 17.366], [2.933, 10.252, 15.134], [4.904, 0.111, 20.954], [10.125, 1.854, 22.923], [10.156, 0.101, 20.968], [2.925, 5.619, 17.406], [4.946, 10.249, 15.099], [8.979, 5.448, 16.282], [3.773, 9.058, 19.203], [9.123, 2.03, 12.489], [8.31, 6.119, 17.12], [1.224, 10.148, 9.844], [5.543, 8.643, 12.89], [9.233, 9.521, 18.118], [7.138, 6.579, 16.891], [3.832, 2.598, 13.91], [9.198, 3.305, 18.384], [8.71, 0.115, 17.808], [0.635, 9.805, 10.781]]}, "structure_after_r2SCAN": {"cell_angstrom": [10.5, 10.5, 28.0], "elements": "Si O O O O O Si O O O O O Si Si O Si O O O Si O O O Si O Si Si Si O O Si Si O Si Si Si O O O Si Si O Si O O Si O O O O O Si O Si O O O O Si O Si O Si O O O O O O O O O O O O O O O Hf Hf O O O O O Hf Hf Hf Hf O O O O O O O Hf O Hf Hf O Hf O Hf Hf O O O O O Hf O O O O O O Hf O O O Hf O O Hf Hf O Hf O O Hf O Hf Hf O Hf O O O O O O Hf Hf O O O C O C C O O O O C", "tags": "110111110011111110000100100001110110001000001000001010101010001011100111111222121221212111212211212222212221112112122112121111122212212211122211111111111111", "positions_angstrom": [[9.231, 2.886, 11.052], [1.878, 8.012, 17.37], [5.498, 1.942, 7.592], [9.609, 4.508, 11.1], [9.2, 2.896, 15.688], [3.561, 7.928, 9.651], [2.518, 6.776, 9.226], [3.391, 6.242, 15.309], [8.62, 5.064, 6.493], [3.021, 6.167, 7.799], [2.935, 1.037, 12.042], [0.318, 9.898, 11.87], [4.872, 8.639, 10.196], [5.625, 2.38, 13.353], [2.052, 5.836, 13.038], [1.908, 6.283, 14.579], [4.537, 5.337, 12.131], [2.45, 4.68, 5.59], [6.457, 4.384, 7.821], [3.416, 8.642, 6.054], [3.221, 0.674, 7.232], [8.202, 5.722, 9.092], [1.993, 8.897, 6.849], [6.089, 3.212, 6.77], [1.19, 5.262, 15.639], [8.752, 9.887, 7.115], [2.376, 6.126, 6.284], [6.188, 8.374, 7.604], [5.011, 3.895, 5.767], [3.808, 1.904, 9.71], [2.952, 5.154, 11.88], [4.223, 1.093, 11.034], [9.232, 0.253, 5.815], [8.108, 4.874, 10.471], [2.206, 9.312, 18.373], [0.744, 7.982, 7.376], [3.233, 3.182, 7.585], [9.786, 8.64, 7.287], [1.079, 7.478, 8.905], [7.53, 5.58, 7.608], [8.826, 3.444, 6.394], [0.48, 1.343, 7.432], [0.002, 1.269, 5.873], [3.533, 9.895, 5.023], [2.493, 5.709, 10.43], [3.462, 3.5, 5.986], [7.404, 2.807, 5.922], [4.726, 8.61, 6.987], [8.807, 0.345, 8.434], [3.287, 2.171, 5.079], [6.32, 6.243, 13.95], [3.953, 1.818, 8.134], [1.413, 2.344, 13.926], [2.821, 0.724, 5.626], [2.638, 3.572, 11.936], [9.991, 2.781, 5.466], [5.43, 1.806, 11.835], [9.069, 2.975, 7.936], [6.068, 5.287, 12.694], [6.768, 6.92, 7.186], [9.789, 1.638, 8.493], [0.836, 6.633, 6.446], [2.702, 2.354, 12.988], [7.237, 9.408, 6.941], [4.611, 10.183, 10.407], [10.142, 1.979, 10.036], [7.747, 3.247, 10.408], [3.229, 7.18, 5.372], [1.272, 0.677, 5.112], [7.086, 5.623, 11.472], [6.36, 3.786, 13.244], [6.126, 8.442, 9.217], [1.098, 9.046, 19.484], [10.324, 10.548, 14.796], [6.396, 3.713, 16.984], [10.037, 5.599, 22.782], [1.98, 5.605, 22.821], [7.548, 3.857, 21.013], [2.887, 2.03, 17.323], [0.832, 0.35, 22.402], [1.918, 10.581, 17.404], [10.075, 3.849, 20.825], [1.982, 9.099, 22.821], [6.289, 1.402, 14.444], [4.782, 5.611, 22.763], [7.78, 2.418, 17.231], [3.413, 9.104, 21.287], [0.037, 7.547, 18.705], [1.223, 9.455, 15.6], [5.76, 9.005, 15.669], [4.784, 2.11, 22.765], [0.841, 5.718, 18.212], [10.074, 7.351, 20.825], [4.823, 7.356, 20.805], [4.634, 0.849, 16.914], [3.674, 2.021, 19.11], [8.665, 5.607, 21.309], [8.658, 6.649, 18.337], [8.665, 2.107, 21.309], [0.833, 7.352, 22.404], [7.55, 7.359, 21.014], [6.073, 0.359, 22.397], [4.782, 9.108, 22.761], [10.324, 4.273, 16.988], [0.834, 3.851, 22.404], [2.294, 0.351, 21.003], [4.822, 3.854, 20.808], [8.944, 9.17, 19.065], [5.26, 9.82, 13.038], [1.221, 7.739, 14.651], [6.075, 3.858, 22.396], [9.934, 9.028, 17.16], [3.698, 5.608, 19.164], [7.222, 5.609, 22.826], [1.136, 2.822, 17.106], [2.297, 3.854, 21.006], [10.038, 9.107, 22.781], [10.053, 1.854, 14.229], [6.372, 5.425, 19.176], [1.984, 2.1, 22.821], [6.459, 1.976, 18.85], [6.075, 7.359, 22.394], [4.269, 7.957, 13.671], [5.21, 8.024, 11.676], [5.632, 7.197, 18.871], [5.318, 7.128, 15.394], [3.686, 3.924, 17.201], [3.414, 2.104, 21.289], [7.225, 2.11, 22.831], [7.547, 0.36, 21.015], [5.276, 3.874, 18.652], [7.222, 9.11, 22.827], [3.413, 5.606, 21.289], [5.335, 0.283, 18.809], [2.294, 7.354, 21.002], [8.665, 9.11, 21.308], [6.284, 9.108, 18.831], [4.473, 7.028, 17.285], [2.876, 10.276, 14.934], [4.821, 0.357, 20.808], [10.042, 2.101, 22.778], [10.073, 0.347, 20.822], [2.801, 5.784, 17.345], [4.851, 10.554, 15.027], [8.819, 5.735, 16.314], [3.663, 9.327, 19.056], [9.234, 2.162, 12.481], [8.15, 6.385, 17.16], [1.381, 10.2, 9.83], [4.905, 8.63, 12.819], [9.104, 9.737, 17.924], [6.968, 6.841, 16.93], [4.047, 2.45, 13.942], [8.998, 3.461, 18.249], [8.57, 0.308, 17.549], [0.85, 10.055, 10.853]]}, "run_times": ["melt and quench of 2 cells with the learned potential PET-MAD, 64 runs (156 atoms): 2,138 to 4,787 s each on 4 vCPUs (AMD EPYC, Intel Xeon).", "r²SCAN relaxation, 121 runs (156 atoms): 128 to 679 s each on 16 vCPUs (AMD EPYC, Intel Xeon).", "HSE06 single point, 3 runs (156 atoms): 426 to 552 s each on 16 vCPUs (AMD EPYC)."]}